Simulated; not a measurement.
{"formula": "UPd2Al3", "space_group": "P6/mmm", "property": "plasma frequency and Fermi velocity", "method": {"name": "r²SCAN", "program": "The DFT code and BoltzTraP2 26.3.1", "known_error": "In our tests on 28 metals, its plasma frequencies missed the measured ones by 13% in the median and were mostly too high, most of all in the magnets Fe and FeSn, at 1.7 and 2.6 times the measured."}, "notes": ["BoltzTraP2 interpolated the bands from 1368 irreducible k-points. The sums over the Fermi surface are at 300 K, without spin–orbit coupling. The plasma frequency is Drude's, unscreened. All electrons are taken to have one mean free path λ, which isn't calculated. Correlations that make electrons heavier are left out.", "In reality an actinide's 5f bands are much changed by spin–orbit coupling and by correlation, which are left out, so these figures are only a rough guide wherever those bands reach the Fermi level.", "These are the figures of the magnetic order that is given, and can change much with that order.", "The remaining notes are on the crystal's structure and ground state.", "A partly filled 5f shell has several states in r²SCAN, and a calculation can end in one that is up to 0.1 eV per atom above the lowest, with another gap and another ranking of the magnetic orders. In our tests, r²SCAN's volumes for metals with moments on uranium ran from 4% too small to 7% too large.", "DFT can miss strong correlation in the 5f bands of uranium, so the real states at the Fermi level may be quite different.", "r²SCAN can give a metal moments that are too large, or that the real one lacks, and can choose the wrong order."], "caution": "The crystal's structure or ground state is in some doubt; see the notes after the results.", "values": {"plasma_frequency_eV": 3.82, "rms_fermi_velocity_1e5_m_per_s": 5.88, "resistivity_times_mean_free_path_1e-16_ohm_m2": 20.7, "lowest_plasma_frequency_eV": 3.42, "highest_plasma_frequency_eV": 4.52, "resistivity_times_mean_free_path_along_best_axis_1e-16_ohm_m2": 17.0, "resistivity_times_mean_free_path_along_worst_axis_1e-16_ohm_m2": 23.2}, "measured": ["Measured: plasma energy 5.46 eV (Optical reflectivity)."], "structure": {"cell": {"a": 5.376, "c": 4.236}, "sites": [["U", "1a", 0, 0, 0], ["Pd", "2c", "1/3", "2/3", 0], ["Al", "3g", 0.5, 0, 0.5]], "relaxed_in": "r²SCAN", "starting_structure": "a calculated one from the Materials Project"}, "ground_state": {"method": "r²SCAN", "program": "dft", "energy_above_hull_meV_per_atom": 0, "magnetic_order": "antiferromagnetic"}, "notes_on_the_results": {"notes": ["The plasma frequency is 3.42 eV in the ab plane and 4.52 along c, with a root mean square of 3.82. On their own k-mesh, these sums have 0.29 states per eV and atom at the Fermi level.", "The resistivity times λ is 23.2 × 10⁻¹⁶ Ω m² in the ab plane and 17.0 along c, with a harmonic mean of 20.7.", "The remaining notes are on the crystal's structure and ground state.", "The ground state's moments on uranium are the spins alone, without the orbital moments that spin–orbit coupling brings. The real moments on uranium, and their order, may be quite different, and in many such metals they vanish.", "Spin–orbit coupling takes the ground state's density of states at the Fermi level from 0.31 to 0.40 per eV per atom."]}, "run_times": {"this_property": ["r²SCAN single point with band energies, 11 runs (12 atoms, 486 k-points, spin-polarised): from 21 s (bands at 48 k-points) to 50 s (bands at 549 k-points) on 16 vCPUs (AMD EPYC), summing to 7.0 min.", "BoltzTraP2, band interpolation and Boltzmann transport, 5 runs (12 atoms, 18 bands): from 11 s (95 irreducible k-points) to 25 s (1,368 irreducible k-points) on 4 vCPUs (Intel Xeon), summing to 70 s.", "Together these used 2.0 vCPU-hours."]}}